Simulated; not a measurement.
{"fragment": "Cp", "formula": "C5H5", "abbreviations": {"Cp": "cyclopentadienyl, C5H5"}, "face": "C49-TiSi₂(021)", "about": "Part of a network of reactions for the thermal atomic layer deposition of TiSi2 on itself. The slab was cut from the crystal at rev-vdW-DF2's lattice (a = 3.537, b = 13.585, c = 3.572 Å), and is 8.6 Å thick, with its lowest 56% of atoms held and Si outermost. In rev-vdW-DF2 it had the lowest surface energy, by only 0.1%, of 34 endings of 9 low-index faces that aren't polar, each in its smallest cell, at chemical potentials midway between those of the film's equilibria with its two neighbouring solids. In rev-vdW-DF2's tests of this slab with Cl, CO and an adatom, a finer k-mesh than the energies' moved an energy of adsorption by up to 0.010 eV (0.7%), a wider cell (where the site was the same) by 0.01 eV (0.8%), and more held layers by 0.04 eV (3.3%), where the percentages are of those energies' mean size. By rev-vdW-DF2's static energies this ending would take up more Si even at the film's Si-poor limit, so a lone fragment here binds to a face that would probably be partly covered. The solid TiSi2 of a cycle's reactions is the usual form, against which this one's static energy is -0.015 eV an atom in rev-vdW-DF2. The film is taken to be this form of the crystal, though it may grow in another, or be amorphous.", "method": "Plane-wave PAW DFT. rev-vdW-DF2 made the structures and vibrations, from starts that learned potentials proposed, and r²SCAN+rVV10, optB88-vdW and RPBE are single points on those structures. optB88-vdW is close kin to rev-vdW-DF2, so their agreement shows little, and RPBE has no dispersion, so it binds large fragments too weakly. A star marks what is adsorbed. Each fragment is alone in its cell on a clean face, where a film that grows is crowded and rough. Energies are electronic, with no zero-point energy unless they say so. The slab is Ti30Si60, with its lowest 50 atoms held, in a cell of 1.36 nm² by 25 Å, with a dipole correction. Its k-mesh is 2×2 shifted for structures and 3×3 for energies, which are extrapolated from a Gaussian smearing of 0.2 eV. Each energy had a search for lower electronic states. rev-vdW-DF2's also tested for a magnet, and the other methods have spin only where it found one. Free molecules and solids were relaxed in rev-vdW-DF2 too, in cells and meshes of their own, and each method has one cutoff for them and the slab. Atoms count as bonded within 1.22 times the sum of their covalent radii plus 0.1 Å, and hollows of different stacking aren't told apart. Wavenumbers are with the slab held still, so by the reduced mass the stretch of a bond to one of its atoms is too low, by up to about half where that atom is much the lighter.", "search": "The learned potential PET-MAD relaxed 112 starts, which were made by docking it at random sites. It then tried 96 changes to the lowest. Another learned potential relaxed 144 more starts. DFT relaxed 5 of the proposed structures.", "known_errors": ["Against 9 binding energies of H, O and small molecules on Ru, Rh and Ir, derived from measurements, the mean absolute error was 0.33 eV (29% of the mean size) in rev-vdW-DF2, 0.49 (43%) in r²SCAN+rVV10, 0.33 (29%) in optB88-vdW and 0.29 (25%) in RPBE. In rev-vdW-DF2, all of them were too strong. RPBE's error is mostly that of NH₃ and two alkanes, which it binds too weakly or not at all. In rev-vdW-DF2, 7 differences between them of over 0.2 eV (0.61 on average) were 25% off, and 100% had the right sign. So rev-vdW-DF2 missed our pass mark (0.2 eV and 25%, with differences under 50% off and 85% right in sign). Trends between faces are barely tested. No measured case had a halogen, a precursor or a large ligand, or was on Mo or a compound.", "A random 75 early fragments were searched again, about three times as hard and from another seed. In rev-vdW-DF2 that found a state over 0.1 eV lower (3% of a mean formation energy) in 6 of them, by at most 0.8 eV. The larger ones among them had had about 50 to 65 starts on PET-MAD, where later ones have 112."], "first_starts_that_became_something_else_on_PET-MAD": {"cyclo[CCHCHCHCH]* + H*": 4}, "formation_energy_eV": {"reaction": "5 CH4(g) → (Cp)* + 7.5 H2(g)", "rev-vdW-DF2": 5.28, "r²SCAN+rVV10": 5.96, "optB88-vdW": 5.24, "RPBE": 6.79, "range": "1.55 eV, 27% of their mean size (0.72 eV without RPBE)", "signs": "agree"}, "in_rev-vdW-DF2": {"bonded": "C to 1 Si", "bonds_to_the_slab_Å": {"C9–Si(s)": [1.97]}, "own_bonds_Å": {"C1–C3": 1.37, "C3–C5": 1.44, "C5–C7": 1.39, "C1–C9": 1.47, "C7–C9": 1.49}, "bader_charge_e": -0.61, "bader_charges_e": {"C1": -0.05, "C3": -0.03, "C5": -0.07, "C7": -0.16, "C9": -0.55}, "work_function_eV": {"clean": 4.95, "with_it": 4.55}, "largest_move_of_a_slab_atom_Å": 0.27, "poses_and_their_eV_above_it_on_the_structures_mesh": [["C to 1 Si", 0.0], ["C to 1 Si", 0.08], ["C to 1 Si and 1 Ti (×2); C to 2 Ti", 0.31], ["C to 1 Si (×2)", 0.46]], "structure_Å": "C1 0.00 0.00 2.15; H2 -0.05 -1.08 2.30; C3 1.07 0.81 2.43; H4 2.03 0.49 2.82; C5 0.73 2.17 2.08; H6 1.34 3.04 2.28; C7 -0.56 2.20 1.58; H8 -1.19 3.07 1.43; C9 -1.08 0.81 1.56; H10 -2.10 0.65 1.94; Si(s) -1.25 0.47 -0.37"}, "run_times": ["a search for a fragment's poses with the learned potential PET-MAD (100 atoms): 611 s on 16 vCPUs (AMD EPYC).", "relaxations with a learned potential, and not DFT (100 atoms): 29 s on one shared H100.", "rev-vdW-DF2 relaxation of a slab, 6 runs (90 to 100 atoms): 52 to 543 s each on 16 vCPUs (AMD EPYC, Intel Xeon).", "rev-vdW-DF2 single point on a slab, with a search for lower electronic states, 3 runs (90 to 100 atoms): 31 to 304 s each on 16 vCPUs (AMD EPYC, Intel Xeon).", "r²SCAN+rVV10 single point on a slab, with a search for lower electronic states, 2 runs (90 to 100 atoms): 119 to 175 s each on 16 vCPUs (AMD EPYC).", "optB88-vdW single point on a slab, with a search for lower electronic states, 2 runs (90 to 100 atoms): 33 to 56 s each on 16 vCPUs (AMD EPYC).", "RPBE single point on a slab, with a search for lower electronic states, 2 runs (90 to 100 atoms): 44 to 58 s each on 16 vCPUs (AMD EPYC, Intel Xeon).", "rev-vdW-DF2 force constants of an adsorbate by finite differences in the DFT code, 2 runs (100 atoms): 484 to 945 s each on 16 vCPUs (AMD EPYC, Intel Xeon)."]}